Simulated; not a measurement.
{"formula": "Hf3Zr3MnTe2", "space_group": "P-62m", "property": "magnetic ground state among collinear orders", "method": {"name": "r²SCAN", "program": "dft", "known_error": "On metals of V to Ni other than oxides and halides in our tests, it told rightly whether a magnet has a net moment or is an antiferromagnet in 82 of 96, made strong magnets' net moments 14% too large on average, and gave moments to 13 of 22 that have no magnetic order. Its competing phases and elements may have used any of our builds. Put on one zero, their energies agreed within 0.13 meV per atom in nine of ten, but about one magnetic run in fifty ended in another state."}, "notes": ["The moments are spins alone, and a site's is that within a sphere whose radius is about 0.4 of its atom's shortest bond.", "The values with spin–orbit coupling rest on a further run, with no atom moved and the spins started along c. All the others leave it out.", "The polarisation is averaged over about 0.1 eV.", "Moments that are too large can reverse the polarisation's sign, as they do in iron.", "In our tests r²SCAN made most magnetic metals' net moments too large, a few by over half. A weak moment can be several times too large, and even a large one may not be real."], "caution": "Some of these results are doubtful; see the notes after them.", "structure": {"cell": {"a": 7.752, "c": 3.655}, "sites": [["Hf", "3f", 0.4022, 0, 0], ["Zr", "3g", 0.7564, 0, 0.5], ["Mn", "1a", 0, 0, 0], ["Te", "2d", "1/3", "2/3", 0.5]], "relaxed_in": "r²SCAN", "starting_structure": "a calculated one from the Open Quantum Materials Database"}, "values": {"magnetic_order": "ferromagnetic", "kind_of_order_is_decided_in_this_method": true, "net_moment_μB_per_formula_unit": 2.13, "magnetisation_T": 0.13, "site_moments_μB": {"Zr": -0.11, "Mn": 2.57}, "spin_polarisation_at_fermi_level_percent": 4, "with_spin_orbit": {"sizes_of_spin_moments_μB": {"Mn": 2.58}, "net_spin_moment_μB_per_formula_unit": 2.09}, "without_it_on_the_same_k_points": {"sizes_of_spin_moments_μB": {"Mn": 2.59}, "net_spin_moment_μB_per_formula_unit": 2.07}, "list_of_orders": [{"order": "parallel spins", "energy_meV_per_magnetic_atom": 0}, {"order": "spins opposed in none of the Mn–Mn pairs at 3.65 Å and 1/3 at 7.75 Å", "energy_meV_per_magnetic_atom": 10.0}, {"order": "spins opposed in none of the Mn–Mn pairs at 3.65 Å and 2/3 at 7.75 Å", "energy_meV_per_magnetic_atom": 21}, {"order": "spins opposed in half of the Mn–Mn pairs at 3.65 Å and none at 7.75 Å", "energy_meV_per_magnetic_atom": 104}, {"order": "spins opposed in all of the Mn–Mn pairs at 3.65 Å and 2/3 at 7.75 Å", "energy_meV_per_magnetic_atom": 184}]}, "ground_state": {"method": "r²SCAN", "program": "dft", "energy_above_hull_meV_per_atom": 99}, "notes_on_the_results": {"notes": ["By their coarse meshes of k-points, the list's energies can be several meV off.", "Another structure of this formula, one from OQMD in space group P-62m too but with its atoms arranged differently, lies 94 meV per atom below the crystal.", "This is the lowest state found from 12 collinear starts. The list's distances and energies, per Mn, are from rougher runs with fewer k-points, on the structure relaxed from parallel spins. With the full k-points, and relaxed only where that promised a gain, the best other state of short period (spins opposed in none of the pairs at 3.65 Å and 2/3 at 7.75 Å) lies 24 meV per Mn higher. An order that turns over less often, as with two layers up and two down, or unevenly, as with one spin in four, lies closer to parallel spins, at +10.9 meV per Mn with the full k-points, but isn't counted as the best other state. The list leaves out further states, from +114 up."]}}